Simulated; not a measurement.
{"formula": "RuIn3", "space_group": "P4_2/mnm", "property": "the gap in a hybrid that is tuned to an exact condition in this crystal", "method": {"name": "an optimally tuned hybrid, starting from the crystal as relaxed in r²SCAN", "program": "Our DFT code; Quantum ESPRESSO 7.5 and the patched development version 8.0dev_s227 for the tuning; Wannier90 4.0.3", "run_in": "an optimally tuned hybrid with spin–orbit coupling", "in_general": "It is a PBE-based variant of Wing et al.'s hybrid (arXiv:2012.03278). Exact exchange has a share 1/ε∞ at long range. At short range it is tuned until removing an electron from a valence Wannier function costs its level's depth. Elements beyond Ni bring spin–orbit coupling. On 16 simple solids' measured cells, ours missed measured gaps by 0.13 eV on average, 0.4 at worst, allowing for omitted zero-point motion. Quantum ESPRESSO gives the energies, Wannier90 the function, pydefect the images' term and our DFT code the bands. Our own scripts find the share and the function's level and spread, and take spin–orbit coupling and off-mesh edges from a simpler hybrid.", "caveats": ["With r²SCAN's permittivity in place of a hybrid's, this version's gaps lay 0.1 eV under the published method's on average in 16 solids, and 0.3 eV under at most."]}, "notes": ["The crystal as relaxed in r²SCAN was calculated, with no atom moved, in a hybrid based on PBE whose share of exact exchange changes smoothly with the distance between electrons, from one value to another, and is half-way at 1.3 Å. That distance, set by a range parameter of 0.2 per bohr, is held fixed. Quantum ESPRESSO and Wannier90 tuned the share, and our DFT code gave the bands."], "values": {"band_gap_by_the_optimally_tuned_hybrid_in_eV": 0.39, "excess_of_the_least_direct_gap_over_the_band_gap_by_the_optimally_tuned_hybrid_in_eV": 0.4, "tuned_share_of_exact_exchange_at_short_range_in_%": 3.2, "spread_of_the_Wannier_function_that_it's_tuned_on_in_Å²": 3.76}, "structure": {"cell": {"a": 7.023, "c": 7.298}, "sites": [["Ru", "4f", 0.1561, 0.1561, 0], ["In", "4c", 0, 0.5, 0], ["In", "8j", 0.3449, 0.3449, 0.2636]], "relaxed_in": "r²SCAN", "starting_structure": "a calculated one from the Materials Project"}, "notes_on_the_results": {"notes": ["At long range the share is 4.6%, the inverse of the electronic permittivity, which by perturbation theory in r²SCAN is 21.7, the mean of the principal values 21.6, 21.7 and 21.7.", "The share at short range was tuned on a Wannier function of the topmost isolated valence bands (8.5 per formula unit). Of the functions nearest to Ru, which make up 58% of the levels near the valence top, it had the highest mean level in a first trial. Its centre is 0.73 Å from Ru, and its spread is 3.76 Å². The functions nearest to In make up 42%, and tuning on one of them could move the gap by a few tenths of an eV or more.", "In exact theory, taking an electron out of the highest filled level costs just that level's depth. A solid's bands are too spread out to show whether a hybrid obeys this, so it is asked of the function. In a cell of 32 atoms, with 0.11 eV added for the hole's periodic images, taking the electron out cost within 0.01 eV of the depth at a share of 3%, and 0.38 eV less than the depth at a share of 22%. A straight line through those gives the tuned share, 3.2%. An error of a tenth in the images' term would move that by 0.5 points.", "Band gap in the tuned hybrid, with spin–orbit coupling: 0.39 eV, indirect, from a point near k = (0.44, 0.44, 0.5) to a point near k = (0, 0, 0.4). The least direct gap is 0.80 eV, at a point near k = (0.4, 0.4, 0). Without the coupling the band gap is the same. The change that the coupling makes was found on a coarser k-mesh. Here k is in the reciprocal axes of the conventional cell."]}, "run_times": {"this_calculation": ["Our DFT code, r²SCAN DFPT permittivity and Born charges with their ground state (16 atoms, 108 k-points, further k-points of its own for the field's response): 41 s on 16 vCPUs (AMD EPYC).", "pydefect, image-charge correction: 1 s on 4 vCPUs (AMD EPYC).", "Our DFT code, PBE-based global hybrid single point, 2 runs (16 atoms): 35 s (3×3×3 k-mesh) and 1.9 min (54 k-points) on 16 vCPUs (Intel Xeon).", "Our DFT code, PBE-based global hybrid single point with band energies, 2 runs (16 atoms): 4.0 min (3×3×3 k-mesh, bands at 11 k-points) and 6.1 min (54 k-points, bands at 10 k-points) on 16 vCPUs (Intel Xeon).", "Our DFT code, range-separated hybrid single point, 2 runs (16 atoms): 33 s (3×3×3 k-mesh) and 60 s (54 k-points) on 16 vCPUs (AMD EPYC).", "Our DFT code, r²SCAN+SOC single point with band energies (16 atoms, 36 k-points, with a search for the band edges over many further k-points): 27 s on 16 vCPUs (AMD EPYC).", "Our DFT code, PBE-based global hybrid+SOC single point (16 atoms, 3×3×3 k-mesh): 4.9 min on 32 vCPUs (Intel Xeon).", "Our DFT code, PBE-based global hybrid+SOC single point with band energies (16 atoms, 3×3×3 k-mesh, bands at 4 k-points): 13 min on 16 vCPUs (Intel Xeon)."]}}